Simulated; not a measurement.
{"formula": "Li3Zn2SbO6", "space_group": "C2/m", "property": "point defect", "of": {"defect": "Zn vacancy"}, "method": {"name": "r²SCAN supercell at one k-point, searched from several starting structures in PBEsol, corrected for its size, and set against HSE06's band edges", "program": "VASP 6.6.1, with our DFT code for the band edges and the permittivity, and pydefect 0.10.1 for the correction", "known_error": "This sort of defect wasn't checked systematically, but donors' levels deeper than 0.1 eV were 0.4 eV from measured ones on average, and anion vacancies' 0.6 eV, and localised holes were up to 0.8 eV too deep; formation energies were 0.5 eV off for Schottky and Frenkel pairs, nearly all in halides, and a like calculation of neutral oxygen vacancies was 0.8 eV off."}, "notes": ["Charges from +2 to −2 were calculated, in a supercell of 96 atoms whose images lie 10.4 Å apart. There, at one mean-value k-point, away from Γ, VASP relaxed 34 defect structures with PBEsol, and then, with r²SCAN, the best at each charge that the defect held. A relaxation stops, often at its first step in the second functional, once it is predicted to gain under 4 meV more in the first or 8 meV in the second, and that gain is counted. One that runs out of steps may have up to 50 meV left. The size correction (after Kumagai and Oba) uses a static permittivity of 14 to 25 by axis.", "At a charge of 0 or above, the vacancy's holes can bond the anions around it in many ways. So further starting structures brought those anions together, or moved one towards the empty site. The most promising new structures, if any, were also relaxed in r²SCAN, and count where it finds them clearly lower. A still lower one isn't ruled out.", "The remaining notes are on the crystal's structure and ground state.", "The gap in r²SCAN is typically 20 to 30% too narrow, by our tests."], "caution": "Some of these results are doubtful; see the notes after them.", "values": {"host_band_gap_eV": 4.55, "stable_charges": [2, -1, -2], "further_charges_may_be_stable": true, "transition_levels": [{"charges": "+2/-1", "above_valence_band_eV": null, "below_conduction_band_eV": null}, {"charges": "-1/-2", "above_valence_band_eV": 1.28, "below_conduction_band_eV": 3.27, "kind": "hole localised at the defect"}], "formation_energy_with_fermi_level_at_valence_band_top_eV": {"+2": 2.57, "+1": 3.33, "0": 4.19, "-1": 4.38, "-2": 5.66}, "formation_energy_with_fermi_level_in_mid_gap_eV": 1.11, "growth_for_these_energies": {"favours_the_defect": "most", "chemical_potentials_from_elements_at_0_K_eV": {"Zn": -2.17}, "in_equilibrium_with": ["the phases into which the crystal would decompose, in its place", "O₂ gas at 1000 K and 1 bar", "solid ZnO from the Materials Project"]}, "opposite_growth": {"chemical_potentials_from_elements_at_0_K_eV": {"Zn": -0.55}, "in_equilibrium_with": ["the phases into which the crystal would decompose, in its place", "elemental Sb", "solid ZnO from the Materials Project", "solid Li₃SbO₄ from the Materials Project", "solid Li₅SbO₅ from the Materials Project"], "adds_to_formation_energy_eV": 1.63}, "unpaired_electrons": {"+2": 0, "-1": 1, "-2": 0}, "capture_of_a_carrier": {"charge_before": -1, "captures": "electron", "zero_phonon_line_eV": 3.27, "relaxation_energy_eV": 1.33, "mean_phonon_energy_meV": 58, "huang_rhys_factor": 22.8, "classical_barrier_to_nonradiative_capture_eV": 0.71, "emission_peak_if_radiative_eV": 1.94, "emission_width_at_300_K_eV": 0.73}}, "structure": {"cell": {"a": 5.246, "b": 9.035, "c": 5.181, "beta": 110.21}, "sites": [["Li", "2a", 0, 0, 0], ["Li", "4g", 0, 0.329, 0], ["Zn", "4h", 0, 0.1664, 0.5], ["Sb", "2d", 0, 0.5, 0.5], ["O", "4i", 0.263, 0, 0.7284], ["O", "8j", 0.235, 0.3425, 0.7356]], "relaxed_in": "r²SCAN", "starting_structure": "a calculated one from the Materials Project"}, "ground_state": {"method": "r²SCAN", "program": "our DFT code", "energy_above_hull_meV_per_atom": 13, "magnetic_order": "none"}, "notes_on_the_results": {"notes": ["Aligned by the mean electrostatic potential, HSE06's valence-band top lies 0.94 eV below r²SCAN's, and its conduction-band bottom 0.28 eV above r²SCAN's, whose gap is 3.33 eV with the supercell's settings. These values leave out spin–orbit coupling, which hardly changes the ground state's gap. Unless it is said below, a deep level stays put while those edges move, so its depth changes by that edge's shift.", "The level (+2/−1) isn't settled, since if the localised hole comes out too deep, it comes out too near the valence band. The crossing (+2/−2) doesn't depend on that, and lies 0.77 eV above the valence-band top. At the level (−1/−2) the hole is localised on a single O (one with 3 Li, 1 Sb and 1 Zn neighbours). Its energy is taken from the orbital that it empties, in the distorted cell with that orbital filled, since r²SCAN would spread it out, and moves with the valence-band top from r²SCAN to HSE06.", "At a charge of −2, its 6 nearest O (at first 2.11 to 2.14 Å away) move about 0.15 Å outwards. At a charge of +2, one O atom nearby moves 1.9 Å, into the empty site, and then has 2 O at 1.44 to 1.51 Å. At a charge of −1 the defect has the localised hole. 76% of its orbital is on one O, with 8% on another O nearby. The first O's bond to Sb, of 1.96 Å, lengthens by 0.08 Å, its 3 bonds to Li, of 2.01 to 2.07 Å, lengthen by between 0.13 and 0.34 Å, and its bond to Zn, of 2.06 Å, lengthens by 0.10 Å.", "At a charge of 0 it or the atoms near it can rearrange, but the best such structure that was found misses being stable by 0.41 eV where it comes nearest: its 6 nearest O (at first 2.11 to 2.14 Å away) move by up to 0.3 Å outwards and 0.6 Å inwards, and two O have formed a bond of 1.55 Å.", "These energies put the crystal 13 meV per atom above its competing phases of other formulas, which is within the functional's error, so it is taken as level with them, which narrows the chemical potentials' range or fixes them.", "At a charge of −1 the defect can capture an electron from the conduction-band bottom, which frees 3.27 eV. The atoms then move, by 2.0 amu^½ Å in mass-weighted distance, and give 1.33 eV to phonons, so the emission peaks at 1.94 eV. Of that relaxation, 0.44 eV is the correction for the cell's size, mostly for the ions' polarisation beyond it. The motion and its forces are only those within the cell. By the forces that set off that motion, the phonons' mean energy is 58 meV, and so the Huang–Rhys factor is 23. That makes the band 0.65 eV wide at half its height in the cold, and 0.73 eV at 300 K. The two states' parabolas cross 0.71 eV up, which is the classical barrier to capture without light. Any error in HSE06's gap passes into these energies. Stiff modes rule the phonons' mean energy, so the Huang–Rhys factor is a lower bound. The electron is taken from its band's edge, though by this method it first traps itself in this crystal, by perhaps 0.17 eV, which would lower the zero-phonon line by as much. In our tests in GaN, this method's emission peaks were 0.15 to 0.9 eV too low.", "With the Fermi level at the valence-band top, Sb on Zn's site and a distant vacancy of Sb together cost 1.5 eV less, so there this vacancy may turn into such a pair. With the Fermi level at the conduction-band bottom, Li on Zn's site and a distant vacancy of Li together cost 0.5 eV less, so there this vacancy may turn into such a pair. By this method a hole also traps itself in the perfect crystal, by 0.65 eV, so no more than the rest of its depth binds it to the defect.", "These numbers aren't settled, and are only for information. Counted from the valence-band top, the runs put the level (+2/−1) at 0.60 eV.", "O₂ is taken as no richer than at 1000 K and 1 bar, and all else is at 0 K. With the Fermi level less than 1.72 eV below the conduction-band bottom its energy is below zero, so it would form until it had pushed the Fermi level back.", "Only the nearest neighbours are listed, so longer bonds may be left out. HSE06 often makes so wide a gap too narrow, by a few tenths of an eV or, in the widest, by over 2 eV, so levels may lie further from one edge or both than is given, and one just inside the true gap may be missed. The edges' error also passes into the formation energies of charged states, and of those with a shallow or localised carrier."]}, "run_times": {"this_property": ["Our DFT code, r²SCAN single point (12 atoms, 100 k-points): 9 s on 4 vCPUs (AMD EPYC).", "Our DFT code, HSE06 single point with band energies (12 atoms, 40 k-points, bands at 2 k-points): 23 s on 16 vCPUs (AMD EPYC).", "Our DFT code, r²SCAN single point with band energies (12 atoms, 180 k-points, bands at 4 k-points): 12 s on 4 vCPUs (AMD EPYC).", "Our DFT code, r²SCAN DFPT Γ-point phonons, permittivity and Born charges with their ground state (12 atoms, 100 k-points, further k-points of its own for the field's response): 21 s on 16 vCPUs (AMD EPYC).", "pydefect, finite-size charge corrections, 31 runs: 2 to 4 s each on 4 vCPUs, summing to 78 s.", "Its runs, timed or not, include those on the perfect crystal, and any on an element, but not those behind its hull of competing phases."]}}